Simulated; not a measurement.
{"formula": "BaClF", "space_group": "P4/nmm", "property": "the elastic constants, and the bulk, shear and Young's moduli", "method": {"name": "small strains, starting from the crystal as relaxed in AM05", "program": "VASP 6.6.1", "run_in": "AM05", "as_run": ["VASP strained the relaxed crystal, in AM05."], "in_general": "The cell is strained slightly along each independent direction, its atoms are relaxed, and the elastic constants are read from the stresses, in the ground state's own method and magnetic order. The moduli are Hill's means for a dense polycrystal at 0 K. They say how a perfect crystal gives at first, and nothing of when it yields or breaks. Our DFT code, VASP or ABINIT gives the forces and stresses, and our own scripts fit the constants to them. Outside our DFT code they also relax the atoms, and they correct VASP's stress for its cutoff."}, "notes": ["VASP strained the relaxed crystal, in AM05."], "values": {"bulk_modulus_in_GPa": 43, "shear_modulus_in_GPa": 19, "Young's_modulus_in_GPa": 50}, "structure": {"origin_choice": 2, "cell": {"a": 4.382, "c": 7.231}, "sites": [["Ba", "2c", 0.25, 0.25, 0.2042], ["Cl", "2c", 0.25, 0.25, 0.6475], ["F", "2a", 0.75, 0.25, 0]], "relaxed_in": "AM05", "starting_structure": "a measured one from the Crystallography Open Database"}, "notes_on_the_results": {"notes": ["Elastic constants in GPa (atoms relaxed under strains of about 1%, x along a and y in the plane of a and b): C₁₁ = 70.9, C₁₂ = 23.4, C₁₃ = 33.8, C₃₃ = 60.1, C₄₄ = 19.3, C₆₆ = 21.3.", "A polycrystal, by Hill's mean: bulk modulus 42.7 GPa, shear modulus 19.0 GPa, Young's modulus 49.6 GPa, Poisson's ratio 0.31."]}, "run_times": {"this_calculation": ["The learned potential PET-OMat, finite-difference Hessian to precondition DFT's relaxation, 5 runs (6 atoms): 7 to 12 s each on 4 vCPUs, summing to 41 s.", "VASP, AM05 relaxation in a fixed cell for the elastic constants, 5 runs (6 atoms, 128 k-points): from 38 s (2 steps) to 1.7 min (3 steps) on 16 vCPUs, summing to 5.0 min.", "Together these used 83 vCPU-minutes."]}}